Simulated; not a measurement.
{"material": "GaN with Gd on 16.7% of the cation sites, as a (0001) film at +1% biaxial strain", "wanted": "its permittivity, stiffness and piezoelectric constants", "series": ["GaN with 8 X on cation sites, in a cell of 48 formula units, as a film at +1% strain: the element X changes", "GaN with n Gd on cation sites, in a cell of 48 formula units, as a film at +1% strain: the number n changes", "GaN with 8 Gd on cation sites, in a cell of 48 formula units, as a film: the strain changes"], "method": "Plane-wave PAW DFT in our DFT code, at 0 K, in a neutral periodic cell of 48 formula units, Ga40Gd8N48, with a smooth cutoff centred at 570 eV (510 in HSE06). Structures were searched with the learned potential PET-MAD, and relaxed on the forces of r²SCAN+rVV10. The cations are in one fixed quasi-random arrangement. The film is a bulk cell with no surfaces, whose plane is held at this strain from the same composition's stress-free wurtzite phase (positive is tensile). Its height is free. The 4f shell of Gd is held in the core. Values in r²SCAN, PBEsol and LDA are each relaxed again in that functional, on its own lattice. Gaps are between the last filled and the first empty level on four k-points that include Γ, after a search for lower electronic states, and HSE06's are on the r²SCAN+rVV10 structures. Optical permittivities and Born charges are by perturbation theory, on k-points that our DFT code refines. The ions' harmonic response, the stiffness and the Berry phases are by finite differences on a shifted 2×2×2 k-mesh.", "definitions": "Permittivities are relative and at fixed strain, stiffnesses are at fixed field, and piezoelectric constants are the proper ones. All are those of one domain, with no part from moving walls, hopping defects or a change of phase. Axis 3 is c, from a cation to the anion that it bonds along c, and the tensors are averaged about it. d33f = e33/C33 and e31f = e31 − e33·C13/C33 are a clamped film's, kt² = e33²/(e33² + ε₀·ε33·C33), and the sound speed is the longitudinal one at open circuit. Stiffnesses are the slopes of the stress in the strained state, and C13 is that of σ3. The effective polar frequency is that at which one vibration with all the Born charges' strength would give the ions' part of the permittivity. The shifts are means along axis 3, for a field or a strain along it, and linearity is tested only there. Coordinations are Hoppe's effective ones.", "known_errors": ["Mean errors of r²SCAN+rVV10 against measurements at room temperature, with marks that were set beforehand: undoped wurtzites' stiffness, 5% on 15 values (mark 10%); undoped wurtzites' piezoelectric constants, 17% on 6 values (mark 20%); undoped wurtzites' static permittivity, 8% on 5 values (mark 15%); d33 in wurtzite alloys other than AlScN, 57% on 4 values (mark 30%), which misses; their gain in d33, 37% on 6 changes with doping (mark 50%); wurtzites' optical permittivity, 12% on 11 values (mark 10%) and 37% on 5 changes with doping (mark 50%), which misses.", "For GaN alone, the sizes were off by these amounts: static permittivity +0 to +1% (2 values); stiffness −2 to +5% (5 values); optical permittivity +1% (1 value).", "Most alloys' measured values are films' or resonators', and laboratories differ by up to about half, so that error may not all be the method's. Strained films, GaN's piezoelectric constants and hosts other than AlN, GaN and ZnO weren't checked against measurements.", "Against denser k-meshes, in three alloys, the semilocal permittivities, stiffnesses and e33 moved by 0.2% at most, and the shears' e by under 2%.", "In 8 polar cells VASP, along our DFT code's patterns of shifts, differed on average by 12.6% in the ions' part of ε33, 1.2% in e33 and 0.3% in C33.", "In 12 nitride alloys, the standard deviation between two or three quasi-random arrangements was 0 to 8% in e33, 1 to 12% in d33f and 0 to 5% in ε33."], "phases": {"wurtzite": {"static_permittivity_33": {"r²SCAN+rVV10": 12.99, "r²SCAN": 13.09, "PBEsol": 13.78, "LDA": 13.3}, "static_permittivity_11": {"r²SCAN+rVV10": 11.11, "r²SCAN": 11.19, "PBEsol": 11.68, "LDA": 11.3}, "optical_permittivity_33": {"r²SCAN+rVV10": 5.99, "r²SCAN": 5.98, "PBEsol": 6.56, "LDA": 6.37}, "optical_permittivity_11": {"r²SCAN+rVV10": 5.95, "r²SCAN": 5.94, "PBEsol": 6.48, "LDA": 6.33}, "e33_C_per_m2": {"r²SCAN+rVV10": 1.4, "r²SCAN": 1.34, "PBEsol": 1.42, "LDA": 1.5}, "e31_C_per_m2": {"r²SCAN+rVV10": -0.5, "r²SCAN": -0.45, "PBEsol": -0.48, "LDA": -0.53}, "e15_C_per_m2": {"r²SCAN+rVV10": -0.29, "r²SCAN": -0.26, "PBEsol": -0.27, "LDA": -0.3}, "d33f_pm_per_V": {"r²SCAN+rVV10": 5.1, "r²SCAN": 4.9, "PBEsol": 5.51, "LDA": 5.45}, "e31f_C_per_m2": {"r²SCAN+rVV10": -1.05, "r²SCAN": -0.97, "PBEsol": -1.05, "LDA": -1.14}, "thickness_coupling_kt2_percent": {"r²SCAN+rVV10": 5.9, "r²SCAN": 5.3, "PBEsol": 6.0, "LDA": 6.5}, "C33_GPa": {"r²SCAN+rVV10": 275, "r²SCAN": 273, "PBEsol": 258, "LDA": 275}, "C11_GPa": {"r²SCAN+rVV10": 273, "r²SCAN": 270, "PBEsol": 259, "LDA": 276}, "C12_GPa": {"r²SCAN+rVV10": 122, "r²SCAN": 117, "PBEsol": 115, "LDA": 124}, "C13_GPa": {"r²SCAN+rVV10": 108, "r²SCAN": 104, "PBEsol": 103, "LDA": 112}, "C44_GPa": {"r²SCAN+rVV10": 77, "r²SCAN": 78, "PBEsol": 73, "LDA": 77}, "sound_speed_along_c_km_per_s": {"r²SCAN+rVV10": 6.69, "r²SCAN": 6.67, "PBEsol": 6.48, "LDA": 6.62}, "gap_eV": {"r²SCAN+rVV10": 2.14, "r²SCAN": 2.14, "PBEsol": 1.71, "LDA": 1.91, "HSE06": 2.96}, "lattice_constants_A": {"r²SCAN+rVV10": [3.323, 5.226], "r²SCAN": [3.331, 5.24], "PBEsol": [3.326, 5.229], "LDA": [3.295, 5.18]}, "what_explains_them_in_r²SCAN+rVV10": {"c_over_a": 1.573, "mean_u": 0.385, "least_and_most_buckling_of_a_column_A": [0.25, 0.7], "volume_per_cation_site_A3": 24.99, "density_g_per_cm3": 6.534, "by_element": {"Ga": {"coordination": 4.0, "bond_A": 1.968, "bader_charge_e": 1.63, "born_charge_11_33_e": [2.7, 2.78], "shift_against_N_pm_per_MV_per_cm": 0.28, "shift_against_N_pm_per_percent_of_strain": 0.84}, "Gd": {"coordination": 4.0, "bond_A": 2.255, "bader_charge_e": 1.91, "born_charge_11_33_e": [3.19, 3.55], "shift_against_N_pm_per_MV_per_cm": 0.53, "shift_against_N_pm_per_percent_of_strain": 2.72}, "N": {"coordination": 3.7, "bond_A": 1.987, "bader_charge_e": -1.68, "born_charge_11_33_e": [-2.78, -2.91]}}, "mean_stress_in_the_plane_GPa": 3.2, "effective_polar_frequency_11_33_per_cm": [499, 448], "ions'_part_of_the_permittivity_33": {"linear": 7.0, "between fields of ±1 MV/cm": 7.0}, "with_the_ions_clamped": {"e33_C_per_m2": -0.84, "C33_GPa": 378}, "ions'_part_of_e33_C_per_m2": {"linear": 2.25, "between strains of ±0.5%": 2.25}}}}, "changes": {"from": "GaN with Gd on 16.7% of the cation sites, as a (0001) film at 0% biaxial strain", "the wurtzite phase's static permittivity along c": {"r²SCAN+rVV10": 0.35, "r²SCAN": 0.35, "PBEsol": 0.42, "LDA": 0.4, "methods_agree_on_the_sign": "yes"}, "the wurtzite phase's e33, in C/m²": {"r²SCAN+rVV10": 0.2, "r²SCAN": 0.2, "PBEsol": 0.22, "LDA": 0.23, "methods_agree_on_the_sign": "yes"}, "the wurtzite phase's d33 with its plane clamped, in pm/V": {"r²SCAN+rVV10": 0.93, "r²SCAN": 0.93, "PBEsol": 1.08, "LDA": 1.04, "methods_agree_on_the_sign": "yes"}, "the wurtzite phase's thickness coupling kt², in %": {"r²SCAN+rVV10": 1.6, "r²SCAN": 1.5, "PBEsol": 1.7, "LDA": 1.8, "methods_agree_on_the_sign": "yes"}, "the wurtzite phase's C33, in GPa": {"r²SCAN+rVV10": -14, "r²SCAN": -13, "PBEsol": -13, "LDA": -14, "methods_agree_on_the_sign": "yes"}}, "r²SCAN+rVV10_structure_of_the_wurtzite_phase": {"cell_A": [[9.969, 0.0, 0.0], [0.0, 11.511, 0.0], [0.0, 0.0, 10.451]], "fractional_positions": {"Ga": "0.0023 0.0008 0.0001; 0.1621 0.2468 0.9980; 0.9973 0.1619 0.2490; 0.1609 0.4076 0.2467; 0.9924 0.0000 0.5007; 0.1546 0.2503 0.4995; 0.9967 0.1666 0.7495; 0.1621 0.4094 0.7532; 0.0094 0.5047 0.9966; 0.1569 0.7561 0.0022; 0.0039 0.6755 0.2509; 0.1558 0.9250 0.2480; 0.9935 0.4994 0.5073; 0.1537 0.7574 0.5020; 0.9959 0.6682 0.7495; 0.1565 0.9219 0.7541; 0.3271 0.9994 0.0031; 0.4984 0.2518 0.0057; 0.3283 0.1748 0.2455; 0.5078 0.4002 0.2520; 0.5066 0.2431 0.4949; 0.3284 0.1580 0.7531; 0.3295 0.4894 0.0149; 0.4967 0.7528 0.9983; 0.5049 0.9269 0.2532; 0.5104 0.7542 0.5092; 0.4986 0.9195 0.7498; 0.8337 0.2516 0.9946; 0.6708 0.1596 0.2549; 0.6758 0.9968 0.5034; 0.8336 0.2498 0.5057; 0.6691 0.1639 0.7439; 0.8412 0.4198 0.7552; 0.6636 0.4993 0.9998; 0.8453 0.7505 0.9978; 0.8401 0.9202 0.2543; 0.6777 0.5005 0.5116; 0.8352 0.7492 0.5066; 0.6774 0.6732 0.7545; 0.8422 0.9144 0.7477", "Gd": "0.3315 0.0049 0.4887; 0.5074 0.4010 0.7475; 0.3255 0.6728 0.2353; 0.3279 0.4902 0.4782; 0.3271 0.6714 0.7507; 0.6683 0.0023 0.9902; 0.8454 0.4126 0.2455; 0.6696 0.6742 0.2468", "N": "0.9973 0.0048 0.1876; 0.1576 0.2461 0.1851; 0.9942 0.1631 0.4397; 0.1303 0.4043 0.4306; 0.9973 0.0056 0.6886; 0.1628 0.2448 0.6906; 0.9976 0.1654 0.9372; 0.1666 0.4115 0.9425; 0.0283 0.5184 0.1803; 0.1458 0.7709 0.1846; 0.9967 0.6634 0.4411; 0.1415 0.9132 0.4327; 0.0039 0.5008 0.6961; 0.1406 0.7650 0.6874; 0.0039 0.6655 0.9358; 0.1645 0.9196 0.9429; 0.3301 0.0063 0.1995; 0.5043 0.2381 0.1921; 0.3285 0.1967 0.4297; 0.5304 0.4046 0.4444; 0.3256 0.9945 0.7034; 0.4962 0.2150 0.6774; 0.3321 0.1666 0.9436; 0.4941 0.4169 0.9600; 0.3356 0.4719 0.2086; 0.4993 0.7777 0.1789; 0.3322 0.6887 0.4623; 0.5232 0.9109 0.4395; 0.3183 0.4862 0.6908; 0.5216 0.7601 0.6944; 0.3269 0.6601 0.9764; 0.4773 0.9096 0.9342; 0.6724 0.9991 0.2048; 0.8320 0.2279 0.1806; 0.6733 0.1613 0.4435; 0.8337 0.4151 0.4605; 0.6733 0.9977 0.6988; 0.8331 0.2525 0.6937; 0.6635 0.1922 0.9280; 0.8391 0.4204 0.9483; 0.6524 0.4900 0.1830; 0.8543 0.7634 0.1831; 0.6704 0.6638 0.4611; 0.8349 0.9127 0.4441; 0.6878 0.5115 0.6990; 0.8376 0.7523 0.6929; 0.6692 0.6695 0.9478; 0.8559 0.9077 0.9324"}}, "run_times": ["one phase's search with PET-MAD, and its r²SCAN+rVV10 relaxations in our DFT code (96 atoms): 172 s on 4 vCPUs (AMD EPYC).", "one phase's search with PET-MAD, and its r²SCAN+rVV10 relaxations in our DFT code (96 atoms): 136 s on 8 vCPUs (AMD EPYC).", "one phase's r²SCAN+rVV10 relaxations in our DFT code as a clamped film, with starts and steps from PET-MAD (96 atoms): 308 s on 8 vCPUs (Intel Xeon).", "r²SCAN+rVV10 relaxations and responses to fields and strains, for 1 phase, in our DFT code (96 atoms): 6,671 s on 16 vCPUs (AMD EPYC).", "the phases relaxed again in r²SCAN, in our DFT code, with steps from PET-MAD (96 atoms): 123 s on 8 vCPUs (Intel Xeon).", "r²SCAN relaxations and responses to fields and strains, for 1 phase, in our DFT code (96 atoms): 4,126 s on 16 vCPUs (Intel Xeon).", "the phases relaxed again in PBEsol, in our DFT code, with steps from PET-MAD (96 atoms): 109 s on 8 vCPUs (Intel Xeon).", "PBEsol relaxations and responses to fields and strains, for 1 phase, in our DFT code (96 atoms): 4,307 s on 16 vCPUs (Intel Xeon).", "the phases relaxed again in LDA, in our DFT code, with steps from PET-MAD (96 atoms): 76 s on 8 vCPUs (AMD EPYC).", "LDA relaxations and responses to fields and strains, for 1 phase, in our DFT code (96 atoms): 9,864 s on 16 vCPUs (Intel Xeon).", "HSE06 single points in our DFT code, with a search for lower electronic states (96 atoms): 491 s on 16 vCPUs (Intel Xeon)."]}